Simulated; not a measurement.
{"formula": "SrCl2", "space_group": "Fm-3m", "property": "relaxed structure and ground state", "method": {"name": "r²SCAN", "program": "ABINIT 10.8.3", "in_general": "The crystal is relaxed with density functional theory in ABINIT, a plane-wave PAW code, using r²SCAN, a meta-GGA functional, with spin. DFT starts from a learned potential's guess (PET-MAD or PET-OMat) where that lies near the starting structure, and from the starting structure too where the guess goes far. A few collinear magnetic orders are tried wherever a moment survives, and the relaxation keeps the starting symmetry unless such an order lowers it. All this is at 0 K, for perfectly ordered crystals, without zero-point energy, spin–orbit coupling, a Hubbard U or long-range dispersion forces. ABINIT's PAW files are the JTH set, which was made with PBE."}, "structure": {"cell": {"a": 6.995}, "sites": [["Sr", "4a", 0, 0, 0], ["Cl", "8c", 0.25, 0.25, 0.25]], "relaxed_in": "r²SCAN", "starting_structure": "a measured one from the Crystallography Open Database", "before_relaxation": {"space_group": "Fm-3m", "cell": {"a": 6.971}, "sites": [["Sr", "4a", 0, 0, 0], ["Cl", "8c", 0.25, 0.25, 0.25]]}}, "values": {"volume_Å3_per_atom": 28.52, "density_g_per_cm3": 3.08, "formation_energy_eV_per_atom": -2.856, "band_gap_eV": 5.94, "least_direct_gap_eV": 6.0, "magnetic_order": "none"}, "measured": ["Measured at an unlisted temperature: a = 6.971 Å (Brauer and Müller, Zeitschrift für anorganische und allgemeine Chemie 295, 218, 1958; COD 1541509). The relaxed volume is 1.0% larger."], "notes_on_the_results": {"notes": ["Relaxed SrCl₂: space group Fm-3m, 3 atoms in the primitive cell, 28.52 Å³ per atom, 3.08 g/cm³", "Neighbours: Sr has 8 Cl at 3.03 Å [SrCl₈ cube]. Cl has 4 Sr at 3.03 Å.", "Formation energy: −2.856 eV per atom, from fcc Sr (space group Fm-3m, ferromagnetic in r²SCAN, unlike the real metal; the moments lower it by about 8 meV per atom) and Cl₂ molecules.", "Magnetism: no moments survive from a start with parallel spins.", "Band gap (r²SCAN): 5.94 eV, indirect, from X to Γ. The least direct gap is 6.00 eV, at X."]}, "run_times": {"this_calculation": ["ABINIT, r²SCAN single point, 2 runs (3 atoms): 27 s (6×6×6 k-mesh) and 32 s (4×4×4 k-mesh, spin-polarised, light settings) on 16 vCPUs (AMD EPYC).", "The learned potential PET-OMat, finite-difference Hessian to precondition DFT's relaxation (3 atoms): 8 s on 4 vCPUs (AMD EPYC).", "ABINIT, r²SCAN relaxation (3 atoms, 4×4×4 k-mesh, 3 steps): 73 s on 16 vCPUs (AMD EPYC).", "ABINIT, r²SCAN single point with band energies (3 atoms, 5×5×5 k-mesh, bands at 65 k-points): 40 s on 16 vCPUs (AMD EPYC).", "Together these used 46 vCPU-minutes."]}}